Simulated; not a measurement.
{"title": "The residual resistivity of Al (fcc) with Nb on sites of Al, 12.0 for each 100 of all its sites", "composition, at.%": {"Al": 88.0, "Nb": 12.0}, "the perfect crystal": "Al (fcc), Fm-3m (225)", "series": ["The residual resistivity of Al (fcc) with Nb on sites of Al", "The residual resistivity of Al (fcc) with defects, about 12 for each 100 of all the crystal's sites", "The residual resistivity of metals with Nb on sites of the host, about 12 for each 100 of all the crystal's sites"], "method": "The Kubo–Greenwood formula, summed by our own script on the levels and velocities of plane-wave PAW DFT in VASP 6.6.1, in r²SCAN, PBEsol and LDA, all on structures that PBEsol relaxed at 400 eV on 2×2×2 k-points. Each method has one self-consistent run on each cell, on 8 other inequivalent k-points, at 400 eV, with a Gaussian smearing of 0.1 eV and the PBE PAW datasets Al and Nb_pv. The runs have no spin, and no moments were tried. A periodic cell conducts perfectly by itself, so each one's conductivity, as a mean over directions, was summed with an added scattering rate η of 0.1 to 0.5 eV (a Lorentzian's half width), and fitted to 1/(ρ + aη) + cη. The result is the cells' mean ρ, and the extrapolation is our own. The atoms are at rest, so it leaves out phonons, as well as grain boundaries, surfaces, spin–orbit coupling and localisation beyond the cell.", "structures found by": "Three supercells of different shapes each had 208 Al sites. In each, 25 random Al atoms were replaced by Nb. Each cell was shaken and relaxed on the learned potential PET-MAD, and PBEsol then relaxed its atoms and its cell. The disorder is frozen in, and wasn't annealed. We didn't calculate whether the crystal would hold so much, or would hold it in this form, so a real film may instead have other defects, clusters or a second phase.", "our tests": "We compared about 680 of our results with about 3 defects for each 100 sites, in PBEsol, with the dilute limit by another method and program, which they needn't match exactly. In hosts with ample carriers, about 530 defects with no spin gave a median of 0.99 times that limit, with four fifths between 0.78 and 1.22 times, and all between 0.3 and 2.5. Another 70 weak scatterers, whose limit is under 5 µΩ·cm, gave 0.8 to 2.3 times, and 34 that were run with spin 0.2 to 1.9. In semimetals and other hosts with few carriers, 46 gave 0.1 to 3.3 times. That leaves out the cases that we call unresolved and ten whose guests lay in another place, and no larger amount was compared. The functionals share these errors, so their spread is no bound on them.", "lab check": "This method narrowly passed its lab check on crystals. r²SCAN (or PBEsol, for three with moments) was off by a factor of 1.32 on average, where our limit for passing is 1.35, against the measured residual resistivities of 21 crystals with 2 to 26% of vacancies or solutes. It gave 0.6 to 1.3 times the measured value, but 3.5 times for one nitride whose perfect crystal is unstable. It put in the right order all ten pairs that differ only in amount, and whose measured values differ by over 20%. None had interstitials or exchanged atoms, and none was of NiAl, TiN, Ru, Mo, Rh or Ir.", "results": {"r²SCAN": {"the residual resistivity, in µΩ·cm": 82.3, "the same from each cell alone, µΩ·cm": [83.8, 80.8, 82.2], "the same from η of 0.2 to 0.6 eV, µΩ·cm": 82.8, "the same for the perfect crystal, which should give zero, µΩ·cm": 0.0, "states at the Fermi level, per eV and atom": 0.42, "the perfect crystal's states there": 0.41}, "PBEsol": {"the residual resistivity, in µΩ·cm": 80.1, "the same from each cell alone, µΩ·cm": [81.2, 79.4, 79.8], "the same from η of 0.2 to 0.6 eV, µΩ·cm": 80.5, "the same for the perfect crystal, which should give zero, µΩ·cm": 0.1, "states at the Fermi level, per eV and atom": 0.46, "the perfect crystal's states there": 0.43}, "LDA": {"the residual resistivity, in µΩ·cm": 79.7, "the same from each cell alone, µΩ·cm": [80.5, 79.2, 79.2], "the same from η of 0.2 to 0.6 eV, µΩ·cm": 80.1, "the same for the perfect crystal, which should give zero, µΩ·cm": 0.1, "states at the Fermi level, per eV and atom": 0.46, "the perfect crystal's states there": 0.42}}, "the methods' range, as % of their mean": 3, "the resistivity over the number of defects for each 100 of all the sites, µΩ·cm": {"r²SCAN": 6.8, "PBEsol": 6.7, "LDA": 6.6}, "each element's rough share of the states at the Fermi level within the atoms' spheres, in r²SCAN, %": {"Al": 39, "Nb": 61}, "the relaxed cells, in PBEsol": {"density, g/cm³": 3.57, "the perfect crystal's density, g/cm³": 2.76, "swelling over the perfect crystal with as many sites, % by volume (unsure by 0.5 points or more)": 0.1, "the largest principal strain of any cell against the perfect crystal, at equal volumes, % (unsure by up to 2 points)": 0.9, "rms move of the atoms from their sites, Å": 0.08, "shortest and typical distance from an atom of the first element to the nearest of the second, Å": {"Nb–Nb": [2.78, 2.89], "Nb–Al": [2.71, 2.77], "Al–Al": [2.69, 2.78]}}, "the first cell": {"vectors, Å": [[4.076, -9.981, 10.042], [3.994, -8.025, -12.057], [14.126, 5.997, 0.064]], "atoms, Å": [["Al", 18.11, -4.03, -10.03], ["Al", 18.11, -5.99, -8.02], ["Al", 18.12, -7.91, -6.0], ["Al", 16.2, -11.97, -4.02], ["Al", 18.2, -10.05, -3.98], ["Al", 20.21, -7.98, -3.9], ["Al", 18.16, -11.94, -1.87], ["Al", 12.18, -6.05, -10.05], ["Al", 14.13, -3.96, -9.96], ["Al", 16.11, -2.02, -9.94], ["Al", 10.09, -10.0, -8.02], ["Al", 12.12, -8.04, -8.0], ["Al", 14.09, -5.99, -8.0], ["Al", 16.11, -3.99, -7.92], ["Al", 10.06, -11.95, -6.02], ["Al", 12.12, -9.98, -5.95], ["Al", 14.11, -7.98, -5.96], ["Al", 16.08, -5.98, -6.01], ["Al", 18.15, -4.04, -5.96], ["Al", 10.0, -14.03, -4.07], ["Al", 12.1, -12.03, -3.94], ["Al", 14.17, -10.02, -3.95], ["Al", 16.18, -7.98, -4.02], ["Al", 18.21, -5.98, -3.91], ["Al", 10.08, -16.03, -2.05], ["Al", 12.04, -14.0, -1.97], ["Al", 14.11, -12.07, -1.94], ["Al", 16.09, -10.05, -1.97], ["Al", 18.17, -8.06, -1.97], ["Al", 18.14, -10.05, 0.07], ["Al", 20.16, -8.05, -0.01], ["Al", 6.05, -8.08, -10.13], ["Al", 10.09, -4.09, -10.03], ["Al", 8.01, -8.01, -8.11], ["Al", 10.05, -6.03, -8.12], ["Al", 14.04, -2.0, -7.99], ["Al", 16.1, -0.03, -7.92], ["Al", 8.04, -9.98, -6.1], ["Al", 10.07, -8.02, -6.04], ["Al", 12.06, -6.02, -6.02], ["Al", 14.04, -4.04, -5.97], ["Al", 16.11, -2.07, -5.94], ["Al", 8.04, -11.95, -3.97], ["Al", 10.05, -10.01, -3.99], ["Al", 12.11, -8.02, -3.92], ["Al", 14.11, -5.99, -3.92], ["Al", 16.18, -4.04, -3.91], ["Al", 8.06, -14.11, -1.98], ["Al", 10.03, -12.06, -1.94], ["Al", 12.11, -10.05, -1.95], ["Al", 14.14, -8.0, -1.99], ["Al", 18.15, -3.98, -1.9], ["Al", 8.0, -16.02, -0.01], ["Al", 12.04, -12.03, 0.07], ["Al", 14.11, -10.02, 0.02], ["Al", 16.12, -8.03, 0.07], ["Al", 18.18, -6.08, 0.03], ["Al", 14.11, -11.99, 2.06], ["Al", 16.09, -10.03, 2.09], ["Al", 18.17, -8.06, 2.09], ["Al", 4.0, -8.04, -8.03], ["Al", 6.06, -6.08, -8.05], ["Al", 8.0, -4.07, -8.07], ["Al", 8.05, -6.06, -6.02], ["Al", 10.03, -4.1, -6.09], ["Al", 12.01, -2.07, -6.0], ["Al", 14.12, -0.05, -5.97], ["Al", 6.11, -10.0, -3.94], ["Al", 8.01, -8.04, -4.0], ["Al", 10.06, -6.01, -3.97], ["Al", 12.09, -4.03, -3.9], ["Al", 14.14, -2.05, -3.94], ["Al", 16.14, -0.06, -3.95], ["Al", 6.15, -11.92, -1.92], ["Al", 10.1, -8.05, -2.0], ["Al", 12.02, -5.98, -1.95], ["Al", 14.23, -4.02, -1.93], ["Al", 16.25, -1.97, -1.92], ["Al", 8.11, -12.04, 0.0], ["Al", 10.09, -10.0, 0.05], ["Al", 12.12, -8.01, -0.01], ["Al", 14.15, -6.02, -0.02], ["Al", 16.22, -4.06, -0.01], ["Al", 8.06, -14.04, 2.01], ["Al", 10.05, -12.02, 2.03], ["Al", 12.13, -9.99, 2.09], ["Al", 14.12, -7.99, 2.08], ["Al", 16.16, -6.03, 2.09], ["Al", 18.2, -4.07, 2.01], ["Al", 16.1, -8.0, 4.1], ["Al", 18.21, -6.02, 4.09], ["Al", 4.05, -6.02, -6.0], ["Al", 6.11, -4.01, -6.02], ["Al", 8.05, -1.99, -6.02], ["Al", 4.07, -8.04, -4.05], ["Al", 8.05, -4.03, -4.02], ["Al", 10.03, -2.1, -4.08], ["Al", 12.11, -0.06, -3.99], ["Al", 14.1, 1.91, -3.95], ["Al", 6.04, -8.01, -1.96], ["Al", 8.02, -5.98, -2.02], ["Al", 12.14, -2.02, -1.96], ["Al", 14.16, -0.01, -1.91], ["Al", 6.09, -9.94, -0.02], ["Al", 8.11, -8.0, 0.0], ["Al", 10.04, -5.99, 0.0], ["Al", 12.11, -4.05, 0.0], ["Al", 14.17, -2.02, -0.02], ["Al", 16.21, 0.0, 0.05], ["Al", 6.07, -12.01, 2.02], ["Al", 8.09, -9.96, 2.07], ["Al", 10.13, -8.0, 2.05], ["Al", 12.11, -6.02, 2.03], ["Al", 14.14, -4.03, 1.98], ["Al", 16.14, -2.02, 2.03], ["Al", 8.1, -12.02, 4.06], ["Al", 10.1, -9.9, 4.09], ["Al", 12.12, -7.98, 4.18], ["Al", 14.08, -5.95, 4.08], ["Al", 16.16, -3.98, 3.98], ["Al", 14.09, -7.98, 6.1], ["Al", 16.19, -5.99, 5.99], ["Al", 4.04, -4.07, -4.05], ["Al", 6.06, -2.01, -4.03], ["Al", 7.99, 0.01, -3.97], ["Al", 4.1, -6.04, -1.99], ["Al", 12.03, 1.99, -1.98], ["Al", 14.02, 4.06, -1.99], ["Al", 6.03, -5.98, 0.02], ["Al", 8.05, -3.93, 0.04], ["Al", 12.11, -0.02, 0.0], ["Al", 14.06, 2.06, 0.0], ["Al", 6.07, -8.01, 2.01], ["Al", 8.09, -6.01, 2.03], ["Al", 10.13, -4.01, 2.1], ["Al", 12.18, -2.02, 2.07], ["Al", 14.15, 0.03, 1.99], ["Al", 6.05, -9.93, 4.05], ["Al", 8.1, -7.95, 4.08], ["Al", 10.15, -6.01, 4.11], ["Al", 12.15, -3.97, 4.12], ["Al", 14.18, -1.96, 4.05], ["Al", 16.15, 0.07, 4.05], ["Al", 5.98, -11.99, 5.98], ["Al", 8.1, -9.93, 6.04], ["Al", 16.17, -1.94, 6.05], ["Al", 12.22, -7.99, 8.06], ["Al", 14.22, -5.86, 8.02], ["Al", 16.16, -3.97, 8.07], ["Al", 1.97, -3.98, -2.01], ["Al", 4.0, -1.99, -2.09], ["Al", 6.08, 0.02, -1.99], ["Al", 4.04, -3.94, -0.05], ["Al", 6.04, -1.99, -0.02], ["Al", 8.11, -0.1, 0.0], ["Al", 10.11, 1.98, -0.06], ["Al", 4.04, -5.94, 2.01], ["Al", 6.09, -3.98, 2.06], ["Al", 8.12, -2.03, 2.06], ["Al", 10.14, -0.03, 2.08], ["Al", 12.08, 2.04, 2.01], ["Al", 4.02, -7.93, 4.02], ["Al", 6.04, -5.97, 4.07], ["Al", 8.13, -3.99, 4.09], ["Al", 10.17, -1.99, 4.15], ["Al", 12.15, 0.04, 4.08], ["Al", 5.95, -7.96, 6.01], ["Al", 8.04, -5.97, 6.05], ["Al", 10.12, -3.98, 6.13], ["Al", 12.21, -1.98, 6.09], ["Al", 6.0, -9.96, 7.95], ["Al", 8.04, -7.92, 8.03], ["Al", 10.19, -5.97, 8.16], ["Al", 2.03, -1.96, -0.1], ["Al", 4.08, 0.0, -0.04], ["Al", 6.18, 2.04, 0.06], ["Al", 2.02, -3.96, 1.9], ["Al", 4.08, -2.03, 2.02], ["Al", 6.09, 0.01, 1.99], ["Al", 4.04, -3.95, 4.03], ["Al", 4.03, -5.88, 6.04], ["Al", 3.97, -8.03, 8.03], ["Al", 18.09, -2.02, -11.96], ["Nb", 16.31, -13.94, -1.97], ["Nb", 20.12, -10.07, -1.94], ["Nb", 16.07, -12.0, 0.06], ["Nb", 8.05, -6.03, -10.16], ["Nb", 6.0, -10.06, -8.14], ["Nb", 12.08, -4.03, -8.04], ["Nb", 6.02, -11.98, -6.01], ["Nb", 16.19, -6.11, -1.98], ["Nb", 10.03, -14.1, 0.02], ["Nb", 6.03, -8.07, -6.08], ["Nb", 8.16, -9.99, -1.96], ["Nb", 14.15, -9.98, 4.14], ["Nb", 6.07, -6.03, -4.05], ["Nb", 10.02, -3.93, -1.96], ["Nb", 18.07, -3.95, 6.0], ["Nb", 2.01, -4.05, -6.01], ["Nb", 6.02, -3.97, -2.01], ["Nb", 8.01, -2.01, -2.03], ["Nb", 10.1, -0.13, -2.09], ["Nb", 4.03, -8.0, 0.12], ["Nb", 10.19, -2.03, 0.14], ["Nb", 10.06, -7.91, 6.16], ["Nb", 12.1, -5.93, 6.15], ["Nb", 14.29, -3.92, 5.98], ["Nb", 12.03, 4.09, 0.08]]}, "run_times": ["relaxations with the learned potential PET-MAD, and not DFT, 4 runs (208 atoms): 44 to 49 s each on 4 vCPUs (AMD EPYC).", "PBEsol relaxation, in VASP, 4 runs (208 atoms): 243 to 1,734 s each on 32 vCPUs (AMD EPYC).", "r²SCAN single point with optical matrix elements, in VASP, 6 runs (208 atoms): 614 to 1,967 s each on 32 vCPUs (AMD EPYC).", "PBEsol single point with optical matrix elements, in VASP, 6 runs (208 atoms): 307 to 1,392 s each on 32 vCPUs (AMD EPYC, Intel Xeon).", "LDA single point with optical matrix elements, in VASP, 6 runs (208 atoms): 200 to 1,741 s each on 32 vCPUs (AMD EPYC, Intel Xeon)."]}